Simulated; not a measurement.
{"formula": "YbThGe2O7", "space_group": "C2", "property": "Bader charges", "method": {"name": "r²SCAN, with Bader's analysis of the density", "program": "our DFT code", "known_error": "In our tests on over 100 crystals, our DFT code's and VASP's mean charges of an element differed by 0.01 e in the median, and by about 0.3 e at most, in perchlorates, where our DFT code's match a calculation with all the electrons."}, "notes": ["A Bader charge is not an oxidation state: in a salt it's usually smaller, and in an alloy it also counts how the atoms share the space.", "Our own script averages the atoms' charges, and gives any maximum of the density on a bond between two like atoms of a non-metal or metalloid to those atoms.", "Electrons between the atoms, as in an electride, count as an atom's unless the density has a maximum there.", "The values leave out spin–orbit coupling.", "The remaining notes are on the crystal's structure and ground state.", "r²SCAN binds trivalent Yb too weakly, by about 0.6 eV for each Yb atom beyond its usual error, and divalent YbCl₂ by 0.4, in our tests against measurement."], "caution": "The crystal's structure or ground state is in some doubt; see the notes after the results.", "values": {"mean_charges_e": {"Yb": 1.76, "Th": 2.81, "Ge": 2.47, "O": -1.36}, "mean_basin_volumes_Å3": {"Yb": 15.3, "Th": 19.2, "Ge": 8.0, "O": 16.1}}, "structure": {"cell": {"a": 7.187, "b": 9.291, "c": 4.996, "beta": 101.58}, "sites": [["Yb", "2a", 0, 0, 0], ["Th", "2a", 0, 0.6049, 0], ["Ge", "4c", 0.2238, 0.3058, 0.4147], ["O", "2b", 0, 0.3407, 0.5], ["O", "4c", 0.1113, 0.7979, 0.2763], ["O", "4c", 0.2378, 0.15, 0.2217], ["O", "4c", 0.2458, 0.4594, 0.218]], "relaxed_in": "r²SCAN", "starting_structure": "a calculated one from the Alexandria database"}, "ground_state": {"method": "r²SCAN", "program": "our DFT code", "energy_above_hull_meV_per_atom": 131, "magnetic_order": "none", "kind_of_order_is_decided_in_this_method": false}, "notes_on_the_results": {"notes": ["The remaining notes are on the crystal's structure and ground state.", "r²SCAN puts ytterbium's filled 4f states too high, which often closes a gap. In that functional the crystal's electrons nearly fill whole bands, so the real one may well be a semiconductor.", "Spin–orbit coupling takes the ground state's density of states at the Fermi level from 0.30 to 2.13 per eV per atom. So large a change may come from a sharp peak, and is then unreliable."]}, "run_times": {"this_property": ["Our DFT code, r²SCAN single point with Bader charges (11 atoms, 540 k-points): 36 s on 16 vCPUs (Intel Xeon)."]}}